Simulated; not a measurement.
{"series": "Splitting the dimer of Al(OH)Z2, in the gas", "what_changes": "the ligand Z", "about": "These values are gathered from the members' own records, and the series may have further members that aren't given here. A pair of members is compared in the methods that have both. The methods disagree on it if two put it in opposite orders, each by more than any stated margin, and it's otherwise too close to tell if one is within that margin. Signs are counted likewise. A percentage is null where the mean size is within the margin. Agreement between methods doesn't show that they're right.", "quantities": [{"quantity": "the reaction's enthalpy at 298 K, in kJ/mol", "methods_and_checks": ["Single points, in Gaussian bases, on PBE0-D3(BJ) structures, with shared vibrational and spin–orbit terms. CCSD(T) is in a triple-zeta basis, with MP2's correction to quadruple zeta. A member may never have been made. The check that follows covers only the members that are marked as within it. On 20 measured enthalpies of splitting dimers (halides of Li, Na, K, Al, Ga, In, Sn and Fe, and Al2Me6), ωB97M-V is off by a mean of 5 kJ/mol (3.1%), and passes the marks that were set beforehand."], "members": [{"member": "AlH2(OH) (Z = H)", "note": "The dimer is bridged by 2 OH.", "ωB97M-V": 229.7, "PBE0-D3(BJ)": 232.0, "r²SCAN-D4": 237.1, "ωB97M(2)": 228.0, "CCSD(T)": 234.1}, {"member": "AlMe2(OH) (Z = Me)", "note": "The dimer is bridged by 2 OH.", "ωB97M-V": 228.9, "PBE0-D3(BJ)": 229.9, "r²SCAN-D4": 234.3, "ωB97M(2)": 226.4, "CCSD(T)": 232.7}, {"member": "AlCl2(OH) (Z = Cl)", "note": "The dimer is bridged by 2 OH.", "ωB97M-V": 262.4, "PBE0-D3(BJ)": 264.0, "r²SCAN-D4": 265.7, "ωB97M(2)": 260.4, "CCSD(T)": 264.8}], "agreement": {"margin": 4.0, "all methods": {"on_each_member's_sign": {"agree": 3, "disagree": 0}, "on_each_pair's_order": {"agree": 2, "disagree": 0, "too_close_to_tell": 1}}, "PBE0-D3(BJ) against ωB97M-V": {"on_each_member's_sign": {"agree": 3, "disagree": 0}, "on_each_pair's_order": {"agree": 2, "disagree": 0, "too_close_to_tell": 1}, "mean_difference": 1.63, "mean_absolute_difference_as_percent_of_the_mean_size": 0.7, "mean_absolute_difference_in_changes_between_members_as_percent_of_their_mean_size": 3.9}, "r²SCAN-D4 against ωB97M-V": {"on_each_member's_sign": {"agree": 3, "disagree": 0}, "on_each_pair's_order": {"agree": 2, "disagree": 0, "too_close_to_tell": 1}, "mean_difference": 5.37, "mean_absolute_difference_as_percent_of_the_mean_size": 2.2, "mean_absolute_difference_in_changes_between_members_as_percent_of_their_mean_size": 12.2}, "ωB97M(2) against ωB97M-V": {"on_each_member's_sign": {"agree": 3, "disagree": 0}, "on_each_pair's_order": {"agree": 2, "disagree": 0, "too_close_to_tell": 1}, "mean_difference": -2.07, "mean_absolute_difference_as_percent_of_the_mean_size": 0.9, "mean_absolute_difference_in_changes_between_members_as_percent_of_their_mean_size": 2.4}, "CCSD(T) against ωB97M-V": {"on_each_member's_sign": {"agree": 3, "disagree": 0}, "on_each_pair's_order": {"agree": 2, "disagree": 0, "too_close_to_tell": 1}, "mean_difference": 3.53, "mean_absolute_difference_as_percent_of_the_mean_size": 1.5, "mean_absolute_difference_in_changes_between_members_as_percent_of_their_mean_size": 6.0}}}]}